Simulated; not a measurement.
{"formula": "SrMg2CrN4", "space_group": "Pmn2_1", "property": "band gap under pressure", "method": {"name": "r²SCAN, from cells of slightly less and more volume with the shape and atoms relaxed, at 0 K", "program": "dft", "known_error": "In our tests of r²SCAN on nine mostly stiff crystals without moments, the gap's dE/d ln V was on average 1.0 eV from the measured one and its dE/dP 7 meV per GPa, though a soft crystal's error per GPa can be many times that."}, "notes": ["The remaining notes are on the crystal's structure and ground state.", "The gap in r²SCAN is typically 20 to 30% too narrow, by our tests."], "values": {"gap_slope_with_pressure_meV_per_GPa": 18.5, "gap_slope_with_log_volume_eV": -1.97, "least_direct_gap_slope_with_log_volume_eV": -1.44, "hydrostatic_bulk_modulus_GPa": 106}, "structure": {"cell": {"a": 7.235, "b": 5.597, "c": 5.391}, "sites": [["Sr", "2a", 0, 0.1592, 0], ["Mg", "4b", 0.2433, 0.333, 0.4862], ["Cr", "2a", 0, 0.8011, 0.4772], ["N", "2a", 0, 0.1175, 0.512], ["N", "2a", 0, 0.739, 0.1604], ["N", "4b", 0.1924, 0.6755, 0.6116]], "relaxed_in": "r²SCAN", "starting_structure": "a calculated one from the Alexandria database"}, "ground_state": {"method": "r²SCAN", "program": "dft", "energy_above_hull_meV_per_atom": 43, "band_gap_eV": 1.87, "magnetic_order": "none"}, "notes_on_the_results": {"notes": ["With 2% less and more volume (steps of 0.02 in ln V), and the shape and atoms relaxed, the pressure changes by +2.17 and −2.07 GPa, which is a bulk modulus of 106 GPa. Each 1% of volume changes a by −0.01%, b by 0.65% and c by 0.36%.", "The r²SCAN gap changes by +40 meV when squeezed and by −39 meV when stretched, so dE/d ln V is −1.97 eV and dE/dP is 18.5 meV per GPa.", "The least direct gap changes by +30 meV when squeezed and by −28 meV when stretched, so its dE/d ln V is −1.44 eV and its dE/dP is 13.5 meV per GPa."]}, "run_times": {"this_property": ["r²SCAN relaxation in a fixed cell, 8 runs (16 atoms, 200 k-points): from 13 s (2 steps) to 28 s (5 steps) on 16 vCPUs (AMD EPYC), summing to 2.6 min.", "r²SCAN single point with band energies, 3 runs (16 atoms, 48 k-points, bands at 45 k-points): 17 to 20 s each on 4 vCPUs (AMD EPYC), summing to 56 s.", "Together these used 46 vCPU-minutes."]}}